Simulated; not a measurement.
{"formula": "MnVAsO6", "space_group": "P-31c", "property": "relaxed structure and formation energy", "method": {"name": "r²SCAN+U (U = 1.7 eV on Mn and 1 eV on V)", "program": "dft", "known_error": "On oxides and halides with a U in our tests, it missed measured formation enthalpies by 0.03 eV per atom and volumes by 1% on average. Its competing phases and elements may have used any of our builds. Put on one zero, their energies agreed within 0.13 meV per atom in nine of ten, but about one magnetic run in fifty ended in another state."}, "notes": ["A learned potential took the relaxation's first steps, and DFT finished it. No distortion of lower symmetry was looked for, except any that an order of spins or orbitals brings, so the crystal may be unstable against one.", "The hull is built from a list of measured and predicted phases of these elements, in the same method. Most of those were relaxed by a learned potential and then loosely by DFT, which in a few left the potential's cell as it was.", "The energies of the metals with a U, and of O₂, F₂ and Cl₂, each have a shift that is fitted to measured formation enthalpies.", "The formation energy is relative to Mn's fitted energy, V's fitted energy, black As (not its usual form) and O₂'s fitted energy.", "Our list of phases has no other structure of this formula, so none was compared.", "In our tests on oxides of divalent Mn or Ni, the gap in r²SCAN with a U was mostly too narrow, by up to 1.8 eV.", "r²SCAN+U can choose the wrong magnetic order, or give one to a crystal that really has none."], "caution": "Some of these results are doubtful; see the notes after them.", "structure": {"cell": {"a": 4.869, "c": 9.195}, "sites": [["Mn", "2b", 0, 0, 0], ["V", "2c", "1/3", "2/3", 0.25], ["As", "2d", "2/3", "1/3", 0.25], ["O", "12i", 0.0073, 0.371, 0.6395]], "relaxed_in": "r²SCAN+U (U = 1.7 eV on Mn and 1 eV on V)", "before_relaxation": {"source": "a calculated one from the Alexandria database", "space_group": "P-31c", "cell": {"a": 4.948, "c": 9.397}, "sites": [["Mn", "2b", 0, 0, 0], ["V", "2c", "1/3", "2/3", 0.25], ["As", "2d", "2/3", "1/3", 0.25], ["O", "12i", 0.0066, 0.3707, 0.6399]]}}, "values": {"formation_energy_eV_per_atom": -1.919, "energy_above_hull_meV_per_atom": 67, "band_gap_eV": 0.42, "gap_is_direct": false, "least_direct_gap_eV": 0.63, "density_g_per_cm3": 4.87, "volume_Å3_per_atom": 10.49, "magnetic_order": "ferromagnetic", "kind_of_order_is_decided_in_this_method": false, "net_moment_μB_per_formula_unit": 5.0, "dimensions_of_bonding": 3, "is_polar": false, "nearest_neighbours_Å": {"As–O": 1.83, "V–O": 1.87, "Mn–O": 2.2}, "neighbours": {"Mn": "6 O at 2.20 Å [MnO₆ octahedron]", "V": "6 O at 1.87 Å [VO₆ octahedron, angles 80 to 94°]", "As": "6 O at 1.83 Å [AsO₆ octahedron, angles 82 to 94°]", "O": "1 As at 1.83 Å, 1 V at 1.87 Å (As–O–V 99°) and 1 Mn at 2.20 Å"}, "shortest_distances_of_other_pairs_Å": {"Mn–V": 3.63}, "lowest_mixture_of_other_formulas": [{"formula": "MnAs2O6", "space_group": "P-31m", "share_of_atoms": 0.5, "formation_energy_eV_per_atom": -1.639, "structure_is_from": "the Materials Project"}, {"formula": "MnV2O6", "space_group": "C2/m", "share_of_atoms": 0.5, "formation_energy_eV_per_atom": -2.333, "structure_is_from": "the Materials Project"}], "energy_above_that_mixture_meV_per_atom": 67}, "notes_on_the_results": {"notes": ["Through its 6 O, Mn shares corners with 6 V and 6 As. Through its 6 O, V shares edges with 3 As, and corners with 6 Mn. Through its 6 O, As shares edges with 3 V, and corners with 6 Mn.", "The magnetic order is undecided, since the lowest states are too close to rank with confidence.", "The gap depends on the order: in r²SCAN+U and on the same k-points, another state, with opposed spins and no net moment, has a gap that is 0.28 eV wider.", "Occupations of the d shells' natural orbitals, out of 1 for each spin, with U = 1.7 eV on Mn and 1 eV on V: Mn, majority 0.99 × 3, 0.96 × 2 and minority 0.08 × 2, 0.03, 0.02 × 2; V, majority 0.39 × 2, 0.31 × 2, 0.25 and minority 0.37 × 2, 0.23 × 2, 0.22.", "The electrons with a U may settle in several states, and this is the lowest that a search found in this cell.", "The band gap is indirect, from M to Γ. Both edges of the gap belong to the majority spin. The least direct gap within one spin lies at M."]}, "run_times": {"relaxation_and_ground_state": ["The learned potential PET-OMat, first guess at the structure, which DFT may not use (18 atoms): 9 s on 4 vCPUs (AMD EPYC).", "r²SCAN+U single point, 8 runs (18 atoms, spin-polarised): from 8 s to 20 s (both of those: 32 k-points, light settings) on 4 vCPUs (AMD EPYC), summing to 2.0 min.", "r²SCAN+U single point, 10 runs (spin-polarised): from 9 s (18 atoms, 144 k-points, light settings) to 59 s (36 atoms, 128 k-points) on 16 vCPUs (AMD EPYC), summing to 4.2 min.", "r²SCAN+U relaxation (18 atoms, 144 k-points, spin-polarised, 6 steps): 15 s on 16 vCPUs (AMD EPYC).", "r²SCAN+U search for the lowest filling of the orbitals (18 atoms, 18 k-points, spin-polarised, light settings): 14 s on 4 vCPUs (AMD EPYC).", "r²SCAN+U single point with band energies, 2 runs (18 atoms, 256 k-points, spin-polarised): 12 s (bands at 9 k-points) and 22 s (bands at 73 k-points) on 16 vCPUs (AMD EPYC).", "Together these used 90 vCPU-minutes."]}}